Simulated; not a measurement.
{"formula": "Zr6Al2S", "space_group": "P2_1/c", "property": "electric field gradients and quadrupole couplings", "method": {"name": "r²SCAN", "program": "dft", "known_error": "In our tests on 74 crystals, 83 quadrupole couplings of various elements lay typically 10% from the measured ones, and within 25% four times in five, though small ones can be far off."}, "notes": ["The gradients are for atoms at rest. Vzz is the tensor's principal value of largest size. A coupling is the size of eQVzz/h, for the isotope's tabulated quadrupole moment Q (Stone, IAEA, INDC(NDS)-0833, 2021). A site's number counts its element's sites in the structure's order."], "caution": "Some of these results are doubtful; see the notes after them.", "structure": {"cell": {"a": 5.852, "b": 7.263, "c": 10.691, "beta": 123.24}, "sites": [["Zr", "4e", 0.0959, 0.1776, 0.4504], ["Zr", "4e", 0.3134, 0.679, 0.4522], ["Zr", "4e", 0.3947, 0.0267, 0.2736], ["Al", "4e", 0.1696, 0.1168, 0.7488], ["S", "2a", 0, 0, 0]], "relaxed_in": "r²SCAN", "starting_structure": "a calculated one from the Alexandria database"}, "values": {"sites": {"Zr1": {"Vzz_1e21_V_per_m2": -3.89, "asymmetry": 0.69, "isotope": "91Zr", "quadrupole_coupling_size_MHz": 16.6, "highest_NQR_line_MHz": 4.61}, "Zr2": {"Vzz_1e21_V_per_m2": -3.57, "asymmetry": 0.59, "isotope": "91Zr", "quadrupole_coupling_size_MHz": 15.2, "highest_NQR_line_MHz": 4.31}, "Zr3": {"Vzz_1e21_V_per_m2": -4.19, "asymmetry": 0.79, "isotope": "91Zr", "quadrupole_coupling_size_MHz": 17.8, "highest_NQR_line_MHz": 4.88}, "Al": {"Vzz_1e21_V_per_m2": 1.42, "asymmetry": 0.56, "Vzz_axis": "at 73° to its shortest bond (to Zr)", "isotope": "27Al", "quadrupole_coupling_size_MHz": 5.03, "highest_NQR_line_MHz": 1.43}, "S": {"Vzz_1e21_V_per_m2": -0.87, "asymmetry": 0.2, "isotope": "33S", "quadrupole_coupling_size_MHz": 1.46, "highest_NQR_line_MHz": 0.736}}}, "ground_state": {"method": "r²SCAN", "program": "dft", "energy_above_hull_meV_per_atom": 101, "magnetic_order": "none"}, "notes_on_the_results": {"notes": ["By Löwdin's projections, Al's p orbital along the axis of Vzz holds 0.86 electrons, and the two across it 0.91 each on average. These counts move charge from anions to cations, so they compare only between sites with like neighbours, and to about 0.03 electron. In our tests an imbalance of under 0.2 electron followed the gradient poorly.", "At Zr1, Zr2, Zr3 and S, a coarser mesh of k-points may change the gradient by up to a quarter, or by 0.04 × 10²¹ V/m² where it is small."]}, "run_times": {"this_property": ["r²SCAN single point with electric field gradients, 2 runs (18 atoms): 25 s (480 k-points) and 34 s (252 k-points) on 16 vCPUs (Intel Xeon).", "r²SCAN single point (18 atoms, 252 k-points): 24 s on 16 vCPUs (AMD EPYC).", "Together these used 22 vCPU-minutes."]}}